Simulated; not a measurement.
{"formula": "Ba6RhZn2", "space_group": "P2_1/c", "property": "orbital make-up of the electronic states", "method": {"name": "r²SCAN, with Löwdin's projections of the states", "program": "our DFT code", "known_error": "In our tests on 61 crystals, our DFT code and VASP agreed within 0.05 eV on a centre and 1 point on a share nine times in ten, but another choice of orbitals often changes a share by 10 to 60% of itself, and typically moves a centre by 0.1 eV, or by 0.3 for an early metal's d and 0.7 for a metal's p."}, "notes": ["Our DFT code projects the states on free atoms' orbitals, made orthogonal by Löwdin's method, and our own script averages over energy, so counts and shares are approximate.", "A shell's centre is the mean energy of the middle 80% of its filled states, over all its element's atoms, and its marks are the means around their 10% and 90% points. Its count includes its share of the bonds, so a formally empty shell has one too.", "In our tests against measurement (in arXiv:1505.05245 and arXiv:2007.11150), r²SCAN put the d states of Zn and Cd 1.6 to 3.2 eV too high.", "Energies are from the Fermi level, and states are counted down to −12 eV, or −17 for Ba 5p and Zn 3d. A shell may have gaps between its marks, so its centre is a mean and needn't be a level. Weight in a distant band can pull a mark far out, and the centre too.", "Densities of states are of both spins, and are converged to about 5%, except beside narrow peaks and in dips. Those at the Fermi level are averaged over about 0.1 eV, so beside a steep edge they take in its tail.", "The rest of the states lies in shells that aren't named, such as most elements' outer s, or in no orbital, as between the atoms. Most metals' empty p shells aren't projected on, so their neighbours' counts and shares take in part of that weight.", "The empty d shell of Ba is projected on for the shares, and not for the counts.", "The d shell of Ba is wide enough to take in part of the neighbours' states, so its weight at the Fermi level can be too high.", "These states are calculated without spin–orbit coupling, which would split Ba 5p.", "The remaining notes are on the crystal's structure and ground state.", "r²SCAN can give a metal moments that are too large, or that the real one lacks, and can choose the wrong order."], "structure": {"cell": {"a": 7.901, "b": 8.757, "c": 14.047, "beta": 123.53}, "sites": [["Ba", "4e", 0.1159, 0.0318, 0.2431], ["Ba", "4e", 0.2288, 0.6949, 0.063], ["Ba", "4e", 0.3764, 0.1699, 0.0625], ["Rh", "2a", 0, 0, 0], ["Zn", "4e", 0.2929, 0.1081, 0.7483]], "relaxed_in": "r²SCAN", "starting_structure": "a calculated one from the Alexandria database"}, "values": {"filled_shells": {"Ba 5p": {"electrons_per_atom": 6.0, "centre_eV": -14.37, "lower_mark_eV": -14.6, "upper_mark_eV": -14.2}, "Rh 4d": {"electrons_per_atom": 9.1, "centre_eV": -2.06, "lower_mark_eV": -2.2, "upper_mark_eV": -1.8}, "Zn 3d": {"electrons_per_atom": 10.0, "centre_eV": -7.33, "lower_mark_eV": -7.4, "upper_mark_eV": -7.3}}, "states_at_the_fermi_level_per_eV_per_atom": 0.8, "mean_states_per_eV_per_atom_in_ranges_from_the_fermi_level": {"−1.5 to 0 eV": 0.67, "−0.3 to 0 eV": 0.71, "0 to 0.3 eV": 0.98, "0 to 1.5 eV": 1.35}, "shares_at_the_fermi_level_percent": {"Ba 5d": 67, "Rh 4d": 2, "the rest": 31}, "states_at_the_fermi_level_per_eV_per_atom_of_its_element": {"Ba 5d": 0.81, "Rh 4d": 0.15, "Zn 3d": 0.003}}, "ground_state": {"method": "r²SCAN", "program": "our DFT code", "energy_above_hull_meV_per_atom": 52, "magnetic_order": "ferromagnetic", "kind_of_order_is_decided_in_this_method": false}, "notes_on_the_results": {"notes": ["Within 1.5 eV of the Fermi level the density of states, per eV and atom and averaged over about 0.1 eV, is highest (1.76) at +1.00 eV. Within 1.5 eV of the Fermi level it is lowest (0.086) at the lower end of that range."]}, "run_times": {"this_property": ["Our DFT code, r²SCAN single point with density of states, 2 runs (18 atoms, 60 k-points, 432-point k-mesh for the density of states, spin-polarised): 13 to 33 min each on 16 vCPUs.", "Our DFT code, r²SCAN single point with density of states, 4 runs (18 atoms, 210 k-points, 432-point k-mesh for the density of states, spin-polarised): 21 to 49 min each on 32 vCPUs (Intel Xeon), summing to 2.2 h.", "Together these used 83 vCPU-hours.", "Of these, the runs added for the analysis of the shells (methods run: r²SCAN) used 46 vCPU-hours.", "Of these, the runs added for the analysis of the Fermi level (methods run: r²SCAN) used 37 vCPU-hours.", "A calculation may also rest on runs that weren't added for it."]}}